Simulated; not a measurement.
{"material": "amorphous SiO₂/largely crystalline HfO₂ with an oxide layer of 50% B and 50% Sc, at 10.9×10¹⁴ cations/cm²", "family": "thinner and thicker dipole layers between amorphous silica and largely crystalline hafnia", "design": {"dopant": "Sc", "codopant": "B", "share": 50, "cations": 12}, "added_cations_1e14_per_cm2": {"B": 5.44, "Sc": 5.44}, "method": "Learned potentials made this structure. NEP89 quenched the two films, and PET-MAD relaxed them, and then, with every mass set to 25 u, melted the middle of the stack at 5000 K, held it at 3200 K for 4.5 ps, cooled it to 1400 K in 9 ps and then to 100 K, and relaxed it. r²SCAN at 500 eV (PAW, Γ point, dipole correction) then relaxed it for up to 12 steps, towards 0.12 eV/Å. Atoms tagged 0 stayed where the potentials put them, and those tagged 2 moved as one body. The undoped stacks' and crystalline oxides' values were calculated beforehand in the DFT code, with the same PAW files. A threshold shift is the vacuum step of a blank, which is the same stack with a layer of HfO₂, less this stack's. The blank's layer has as many cations as this one. What HSE06 adds to the blank is taken from a blank with eight. No cell was tested for whether bonds still join the silica to the hafnia.", "check_against_measurements": "At this dose the method failed its check. With La, Al and Y, mean shifts from the blank were 0.37 V off, where predicting no shift gives 0.29, though the three came out in the measured order. From the stack with no layer, which wasn't the check's zero, they were 0.20 V off. The measured values were interpolated or scaled from other doses, and the other elements and quantities are unchecked at this one. No measured shift was compared for B. Measured with Sc alone, in other stacks: −0.05 V for a whole film of its oxide, with fixed charge taken out (Adachi et al., ECS Transactions 11(4), 157, 2007).", "limits": "There is no silicon channel, gate metal or fixed charge, and the layer was put at the interface by hand. The potentials have no explicit long-range electrostatics. PET-MAD's energies favour large dipoles more than r²SCAN's do, so it probably exaggerates differences between layers. The slab's free faces can set its gap. The melt's height is fixed by an assumed volume for each oxide, which the added thickness mostly repeats.", "note": "This is one small glass. Its step scatters from glass to glass by 0.6 to 1.2 V, depending on the layer, so only the mean of many is a prediction. A state's shares are as the DFT code divides it among the atoms, and another division would give other shares.", "zero_of_the_shifts": "The blank only adds HfO₂ to HfO₂, which should shift nothing, yet its vacuum step lies 0.41 ± 0.05 V from that of the stack with no layer, for an unknown cause. So the zero of these shifts is unsure by about that much, and those from the blank were mostly more negative than the measured ones. This layer's mean shift is negative from the blank and positive from the stack with no layer, so the calculation doesn't show which way it moves a threshold.", "threshold_shift_of_all_cells_V": {"mean": -0.246, "standard_error": 0.081, "cells": 127, "mean_from_the_stack_with_no_layer": 0.161}, "r2SCAN": {"vacuum_step_hafnia_less_silica_eV": 0.437, "slab_gap_eV": 3.266, "highest_filled_state_shares": {"Si": 0.0, "O": 0.95, "Hf": 0.05, "Sc": 0.0, "B": 0.0}, "lowest_empty_state_shares": {"Si": 0.0, "O": 0.23, "Hf": 0.03, "Sc": 0.73, "B": 0.01}, "threshold_shift_V": -1.89, "largest_force_left_eV_per_angstrom": 0.089, "dopants": {"B": {"effective_coordination_number": 2.91, "oxygen_bond_angstrom": 1.377, "share_of_its_oxygens_on_Si": 0.33, "share_of_its_oxygens_on_Hf": 0.5}, "Sc": {"effective_coordination_number": 4.61, "oxygen_bond_angstrom": 2.05, "share_of_its_oxygens_on_Si": 0.32, "share_of_its_oxygens_on_Hf": 0.59}}, "Si_O_Si_bridges": 42, "oxygens_on_one_Si": 12, "O_O_bonds": 0}, "structure_from_the_learned_potentials": {"cell_angstrom": [10.5, 10.5, 30.0], "elements": "Si O O O O Si O Si O O O O O O O O Si O O O O Si Si O Si Si Si Si O O O O O O O O O Si O O O Si Si O O O Si O Si Si Si Si O O Si O O O O O O O Si Si O O Si Si O Si O O O O O O O Hf O O O O O O Hf Hf Hf Hf Hf Hf Hf O O Hf Hf Hf Hf Hf Hf Hf Hf Hf Hf O O O O O Hf O O O Hf O O Hf O O O O O O O O O O O O O Hf O O Hf O O O O O Hf O O O O O O O O Sc O O O O B O O B B B Sc O O Sc O O O Sc O B O Sc B Sc O O", "tags": "000001100110010111111111100010001000000110111110011101001001010011111110221112121112121112222121111112212212211121221112221222122211222211122112111111111111111111111111111111", "positions_angstrom": [[9.438, 1.567, 7.555], [3.667, 6.087, 7.714], [10.252, 8.343, 5.935], [7.912, 2.169, 7.708], [0.241, 3.894, 8.836], [9.431, 7.747, 12.585], [6.43, 2.228, 14.399], [0.986, 3.529, 7.463], [6.335, 0.138, 7.47], [6.415, 4.842, 11.967], [5.608, 9.547, 10.235], [3.45, 8.221, 9.238], [4.907, 9.695, 5.578], [1.076, 2.194, 11.006], [9.073, 8.654, 8.434], [0.09, 2.927, 13.576], [6.152, 2.82, 15.911], [5.646, 1.016, 12.043], [3.613, 5.074, 11.37], [4.356, 0.691, 14.373], [1.964, 4.0, 12.637], [4.832, 4.678, 12.456], [9.022, 2.515, 13.898], [5.029, 3.998, 15.895], [10.261, 4.997, 9.946], [6.342, 1.71, 7.825], [2.511, 9.424, 8.648], [1.383, 8.343, 6.138], [8.591, 9.135, 12.783], [2.467, 2.821, 7.585], [5.47, 8.047, 7.518], [5.261, 2.635, 7.009], [8.651, 1.25, 13.018], [9.355, 0.16, 6.774], [1.267, 4.969, 6.789], [10.402, 2.577, 6.699], [9.43, 6.233, 9.175], [3.481, 10.419, 5.99], [10.253, 1.352, 8.949], [1.814, 10.365, 9.758], [5.4, 6.819, 9.814], [2.72, 5.62, 6.468], [5.193, 1.719, 13.428], [9.104, 4.522, 11.061], [5.923, 1.645, 9.432], [5.817, 7.9, 12.28], [1.345, 2.464, 12.578], [7.583, 8.795, 6.189], [6.082, 9.27, 6.654], [6.176, 0.525, 10.593], [6.055, 8.034, 10.723], [9.06, 7.692, 9.725], [2.229, 6.995, 5.704], [10.258, 0.028, 11.315], [9.071, 9.065, 6.845], [2.196, 9.582, 5.419], [1.422, 8.658, 15.496], [1.453, 8.596, 7.744], [3.56, 4.339, 5.802], [7.621, 7.837, 10.38], [3.37, 10.364, 7.63], [10.04, 7.802, 11.065], [4.518, 7.212, 8.527], [3.714, 2.834, 6.488], [7.782, 0.313, 10.764], [8.454, 6.436, 12.778], [8.79, 0.034, 11.975], [8.041, 4.93, 12.265], [3.278, 3.12, 18.18], [0.606, 0.843, 10.208], [9.208, 2.005, 15.462], [3.457, 1.497, 5.558], [0.259, 9.843, 22.554], [3.763, 2.07, 22.762], [0.429, 2.656, 18.278], [1.948, 8.879, 20.913], [3.129, 5.439, 19.742], [7.262, 0.597, 24.143], [5.691, 3.283, 20.985], [7.258, 9.843, 22.556], [9.914, 7.507, 16.06], [4.863, 6.315, 17.422], [4.038, 7.7, 14.822], [5.51, 7.004, 24.574], [7.191, 4.511, 20.373], [3.761, 0.596, 24.142], [8.005, 8.642, 16.534], [7.335, 8.721, 19.739], [3.463, 4.634, 16.869], [2.01, 8.434, 23.039], [9.011, 3.188, 23.058], [9.009, 4.562, 24.528], [2.011, 1.747, 24.578], [10.082, 6.235, 17.893], [5.51, 8.434, 23.038], [0.127, 9.553, 20.169], [2.037, 8.75, 17.574], [3.679, 9.746, 20.415], [6.85, 5.564, 17.303], [3.918, 3.058, 20.082], [4.715, 6.684, 19.364], [7.26, 5.854, 24.153], [3.76, 5.854, 24.152], [5.327, 8.549, 20.67], [9.01, 7.003, 24.574], [5.509, 9.808, 24.506], [6.642, 6.51, 20.036], [2.008, 4.562, 24.527], [5.511, 3.186, 23.059], [5.715, 4.515, 18.862], [7.4, 3.782, 16.378], [2.077, 3.048, 20.898], [0.26, 5.853, 24.152], [3.947, 1.098, 19.887], [3.758, 4.594, 22.573], [0.261, 0.597, 24.142], [10.326, 0.953, 20.378], [0.663, 5.224, 19.443], [8.479, 4.778, 18.538], [0.259, 4.595, 22.572], [5.51, 4.562, 24.527], [7.261, 4.596, 22.572], [7.115, 6.812, 15.713], [0.26, 2.072, 22.763], [9.013, 9.806, 24.507], [2.009, 7.003, 24.572], [4.665, 5.771, 13.681], [3.76, 7.318, 22.757], [0.259, 7.317, 22.755], [9.01, 8.433, 23.039], [1.587, 10.349, 18.639], [7.144, 0.215, 19.853], [2.012, 3.186, 23.058], [9.011, 1.746, 24.58], [7.26, 7.317, 22.756], [7.262, 2.072, 22.764], [0.448, 8.01, 18.589], [8.888, 3.476, 20.884], [0.181, 2.844, 20.259], [5.513, 1.746, 24.581], [2.011, 9.809, 24.507], [2.011, 6.075, 17.739], [9.023, 8.47, 20.836], [3.756, 9.842, 22.554], [2.007, 1.198, 13.237], [0.788, 0.848, 15.86], [3.204, 10.336, 16.622], [2.432, 10.477, 14.732], [5.812, 1.582, 16.854], [10.239, 4.82, 16.394], [8.836, 9.82, 18.549], [4.544, 3.155, 12.933], [9.929, 0.726, 15.721], [8.329, 1.704, 18.359], [1.223, 5.282, 10.734], [3.719, 6.433, 14.516], [1.913, 5.585, 19.064], [8.101, 0.511, 18.931], [5.286, 10.274, 16.441], [6.559, 9.325, 15.2], [3.599, 8.358, 18.789], [9.129, 3.146, 17.358], [9.216, 10.124, 15.771], [8.296, 3.905, 13.518], [0.087, 7.731, 13.742], [1.942, 1.637, 17.469], [6.4, 9.038, 17.793], [0.279, 7.986, 15.114], [2.687, 5.708, 15.081], [5.976, 7.691, 14.203], [2.265, 4.809, 11.514], [1.046, 4.439, 14.936], [8.225, 7.173, 18.034], [2.143, 3.308, 15.974]]}, "structure_after_r2SCAN": {"cell_angstrom": [10.5, 10.5, 30.0], "elements": "Si O O O O Si O Si O O O O O O O O Si O O O O Si Si O Si Si Si Si O O O O O O O O O Si O O O Si Si O O O Si O Si Si Si Si O O Si O O O O O O O Si Si O O Si Si O Si O O O O O O O Hf O O O O O O Hf Hf Hf Hf Hf Hf Hf O O Hf Hf Hf Hf Hf Hf Hf Hf Hf Hf O O O O O Hf O O O Hf O O Hf O O O O O O O O O O O O O Hf O O Hf O O O O O Hf O O O O O O O O Sc O O O O B O O B B B Sc O O Sc O O O Sc O B O Sc B Sc O O", "tags": "000001100110010111111111100010001000000110111110011101001001010011111110221112121112121112222121111112212212211121221112221222122211222211122112111111111111111111111111111111", "positions_angstrom": [[9.438, 1.567, 7.555], [3.667, 6.087, 7.714], [10.252, 8.343, 5.935], [7.912, 2.169, 7.708], [0.241, 3.894, 8.836], [9.44, 7.816, 12.501], [6.433, 2.349, 14.272], [0.986, 3.529, 7.463], [6.335, 0.138, 7.47], [6.429, 4.916, 11.868], [5.631, 9.571, 10.128], [3.45, 8.221, 9.238], [4.907, 9.695, 5.578], [1.159, 2.258, 10.888], [9.073, 8.654, 8.434], [0.094, 2.983, 13.394], [6.122, 2.994, 15.761], [5.679, 1.023, 11.98], [3.625, 5.135, 11.232], [4.367, 0.8, 14.271], [1.991, 4.079, 12.534], [4.838, 4.76, 12.341], [9.033, 2.602, 13.764], [4.975, 4.138, 15.66], [10.269, 5.01, 9.924], [6.342, 1.71, 7.825], [2.511, 9.424, 8.648], [1.383, 8.343, 6.138], [8.594, 9.194, 12.716], [2.467, 2.821, 7.585], [5.47, 8.047, 7.518], [5.261, 2.635, 7.009], [8.597, 1.35, 12.893], [9.355, 0.16, 6.774], [1.267, 4.969, 6.789], [10.402, 2.577, 6.699], [9.43, 6.233, 9.175], [3.481, 10.419, 5.99], [10.253, 1.352, 8.949], [1.827, 10.369, 9.753], [5.416, 6.822, 9.791], [2.72, 5.62, 6.468], [5.21, 1.803, 13.321], [9.116, 4.518, 11.015], [5.92, 1.676, 9.413], [5.818, 8.001, 12.2], [1.391, 2.536, 12.467], [7.583, 8.795, 6.189], [6.082, 9.27, 6.654], [6.201, 0.532, 10.54], [6.066, 8.07, 10.657], [9.065, 7.693, 9.705], [2.229, 6.995, 5.704], [10.293, 0.115, 11.326], [9.071, 9.065, 6.845], [2.196, 9.582, 5.419], [1.404, 8.77, 15.334], [1.453, 8.596, 7.744], [3.56, 4.339, 5.802], [7.625, 7.828, 10.342], [3.37, 10.364, 7.63], [10.066, 7.888, 10.992], [4.518, 7.212, 8.527], [3.714, 2.834, 6.488], [7.81, 0.31, 10.67], [8.492, 6.493, 12.66], [8.795, 0.097, 11.917], [8.044, 4.994, 12.185], [3.258, 3.271, 17.95], [0.643, 0.879, 10.192], [9.236, 2.126, 15.318], [3.457, 1.497, 5.558], [0.218, 9.994, 22.279], [3.723, 2.22, 22.487], [0.414, 2.807, 18.051], [1.923, 9.028, 20.654], [3.119, 5.562, 19.448], [7.222, 0.747, 23.868], [5.659, 3.429, 20.712], [7.217, 9.993, 22.281], [9.879, 7.643, 15.881], [4.834, 6.499, 17.183], [3.952, 7.866, 14.563], [5.469, 7.154, 24.299], [7.161, 4.643, 20.128], [3.721, 0.746, 23.867], [7.997, 8.843, 16.38], [7.284, 8.898, 19.546], [3.459, 4.797, 16.684], [1.97, 8.585, 22.764], [8.97, 3.338, 22.783], [8.968, 4.712, 24.253], [1.971, 1.897, 24.303], [10.044, 6.388, 17.689], [5.47, 8.584, 22.763], [0.105, 9.711, 19.946], [1.992, 8.862, 17.394], [3.645, 9.906, 20.172], [6.843, 5.758, 17.124], [3.874, 3.202, 19.851], [4.682, 6.858, 19.131], [7.219, 6.004, 23.878], [3.719, 6.004, 23.878], [5.292, 8.698, 20.439], [8.969, 7.153, 24.299], [5.468, 9.958, 24.23], [6.609, 6.659, 19.75], [1.968, 4.712, 24.252], [5.471, 3.336, 22.784], [5.693, 4.666, 18.576], [7.367, 3.962, 16.193], [2.037, 3.18, 20.638], [0.219, 6.003, 23.877], [3.889, 1.25, 19.619], [3.718, 4.744, 22.298], [0.221, 0.747, 23.867], [10.262, 1.107, 20.103], [0.652, 5.367, 19.212], [8.478, 4.958, 18.316], [0.219, 4.745, 22.297], [5.469, 4.712, 24.252], [7.22, 4.746, 22.297], [7.103, 6.996, 15.524], [0.22, 2.222, 22.488], [8.973, 9.957, 24.232], [1.968, 7.153, 24.297], [4.632, 5.88, 13.518], [3.72, 7.468, 22.482], [0.219, 7.467, 22.48], [8.97, 8.583, 22.764], [1.549, 10.486, 18.418], [7.12, 0.397, 19.624], [1.972, 3.336, 22.784], [8.971, 1.896, 24.305], [7.219, 7.467, 22.481], [7.222, 2.222, 22.489], [0.394, 8.159, 18.398], [8.836, 3.613, 20.621], [0.14, 2.987, 20.033], [5.473, 1.897, 24.306], [1.971, 9.959, 24.232], [1.971, 6.283, 17.507], [8.995, 8.631, 20.581], [3.715, 9.992, 22.279], [2.059, 1.267, 13.096], [0.821, 0.965, 15.65], [3.193, 10.435, 16.451], [2.463, 10.519, 14.576], [5.761, 1.783, 16.728], [10.222, 4.964, 16.193], [8.762, 9.98, 18.268], [4.563, 3.216, 12.761], [9.968, 0.843, 15.53], [8.303, 1.874, 18.115], [1.228, 5.359, 10.663], [3.667, 6.577, 14.303], [1.885, 5.745, 18.815], [8.061, 0.684, 18.686], [5.263, 10.462, 16.317], [6.544, 9.526, 15.06], [3.574, 8.502, 18.574], [9.118, 3.317, 17.143], [9.249, 10.243, 15.525], [8.313, 4.003, 13.448], [0.128, 7.778, 13.601], [1.929, 1.793, 17.27], [6.346, 9.186, 17.618], [0.275, 8.088, 14.962], [2.644, 5.861, 14.88], [5.927, 7.88, 14.126], [2.288, 4.877, 11.412], [1.029, 4.579, 14.749], [8.198, 7.349, 17.838], [2.127, 3.456, 15.775]]}, "run_times": ["melt and quench of 2 cells with the learned potential PET-MAD, 64 runs (174 atoms): 3,039 to 5,379 s each on 4 vCPUs (AMD EPYC).", "r²SCAN relaxation, 127 runs (174 atoms): 98 to 826 s each on 16 vCPUs (AMD EPYC, Intel Xeon).", "HSE06 single point, 4 runs (174 atoms): 584 to 919 s each on 16 vCPUs (AMD EPYC, Intel Xeon)."]}